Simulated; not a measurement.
{"formula": "Ba2Cu2O3", "space_group": "C2/m", "property": "electronic permittivity and Born charges", "method": {"name": "HSE06 perturbation theory, with the ions held, on the structure from r²SCAN", "program": "dft", "known_error": "In our tests of HSE06 on 19 crystals without moments, the electronic permittivity was typically 2% from the measured one, and at worst 35% too low."}, "notes": ["The indices and the reflectance, at normal incidence, hold well below the gap and above the vibrations, and the polarisability is by Clausius and Mossotti's relation. A single permittivity is a mean over directions, and the single index and the reflectance follow from the mean electronic permittivity. The principal indices are listed lowest first, and the birefringence is their spread.", "Tensors have x along a and y in the plane of a and b, and a Born tensor is that of the atom at its site's listed position, with a row for each direction of the field. An element's sites are numbered in the structure's order.", "The structure's stability wasn't tested in HSE06.", "The remaining notes are on the crystal's structure and ground state.", "r²SCAN binds monovalent Cu in oxides too weakly against divalent Cu and the metal, by about 0.1 eV for each Cu atom in our test against measurement. So it makes Cu₂O unstable against CuO and Cu, though the real one is stable.", "r²SCAN puts Cu's and Ag's filled d levels too high, so such a compound's gap is typically 0.8 to 1.5 eV too narrow, and can close."], "values": {"electronic_permittivity": 3.74, "refractive_index": 1.93, "principal_refractive_indices": [1.917, 1.938, 1.944], "birefringence": 0.027, "reflectance_below_the_gap": 0.101, "electronic_polarisability_Å3_per_formula_unit": 16.8, "electronic_permittivity_tensor": [[3.75, 0, 0.04], [0, 3.76, 0], [0.04, 0, 3.7]], "born_charges_e": [{"site": "Ba", "mean": 2.67, "tensor": [[2.63, 0, 0.39], [0, 2.92, 0], [0.43, 0, 2.46]]}, {"site": "Cu", "mean": 0.28, "tensor": [[0.91, 0, -0.92], [0, -0.5, 0], [-0.99, 0, 0.43]]}, {"site": "O1", "mean": -1.72, "tensor": [[-1.92, 0, 0.53], [0, -1.23, 0], [0.72, 0, -2.0]]}, {"site": "O2", "mean": -2.09, "tensor": [[-2.58, 0, 0.27], [0, -1.81, 0], [0.2, 0, -1.88]]}]}, "structure": {"cell": {"a": 13.34, "b": 4.073, "c": 5.584, "beta": 103.07}, "sites": [["Ba", "4i", 0.3659, 0, 0.7061], ["Cu", "4i", 0.0839, 0, 0.7866], ["O", "2a", 0, 0, 0], ["O", "4i", 0.17, 0, 0.59]], "relaxed_in": "r²SCAN", "starting_structure": "a calculated one from the Alexandria database"}, "ground_state": {"method": "r²SCAN", "program": "dft", "energy_above_hull_meV_per_atom": 41, "magnetic_order": "none"}, "run_times": {"this_property": ["HSE06 single point (7 atoms, 36 k-points): 10 s on 16 vCPUs (AMD EPYC).", "HSE06 DFPT permittivity and Born charges with their ground state (7 atoms, 36 k-points, 48-point k-mesh for the field's response in a reduced basis, 160-point k-mesh for the sum of the electric susceptibility, 18-point k-mesh for the exact exchange in that response): 38 min on 16 vCPUs (Intel Xeon).", "Together these used 10 vCPU-hours."]}}